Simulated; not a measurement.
{"formula": "CaMgNiH4", "space_group": "P2_13", "property": "Seebeck coefficient against doping and temperature", "of": {"carriers": "holes"}, "method": {"name": "Boltzmann equation at a constant relaxation time, on HSE06's bands with spin–orbit coupling, as our own script fitted them to its levels and r²SCAN's", "program": "The DFT code and BoltzTraP2 26.3.1", "known_error": "In our only tests with gaps over 1 eV in r²SCAN, on three oxides and TiCoSb, whose gaps reach 2.2 eV, it fell short of all 14 measured coefficients, typically by a third."}, "notes": ["BoltzTraP2 interpolated the bands from 139 k-points that symmetry leaves distinct, and misses further points near the edges by about 2 meV.", "Each mass is that of one parabolic band with as many holes and the same conductivity or Seebeck coefficient.", "While one sign of carrier conducts, the coefficient depends on how the relaxation time changes with energy, and not on its length. The second set of values has scattering in proportion to the density of states, which in doped crystals missed measurements by more, nearly always falling short, and sometimes had the wrong sign.", "Doping only moves the Fermi level in the static crystal's bands, which is crude at 10²¹ per cm³. Phonon drag and polarons are left out, and whether the crystal can be so doped or so heated isn't calculated.", "The remaining notes are on the crystal's structure and ground state.", "The gap in r²SCAN is typically 20 to 30% too narrow, by our tests."], "caution": "Some of these results are doubtful; see the notes after them.", "structure": {"cell": {"a": 6.697}, "sites": [["Ca", "4a", 0.3212, 0.3212, 0.3212], ["Mg", "4a", 0.6643, 0.6643, 0.6643], ["Ni", "4a", 0.0461, 0.0461, 0.0461], ["H", "4a", 0.9103, 0.9103, 0.9103], ["H", "12b", 0.0483, 0.561, 0.2407]], "relaxed_in": "r²SCAN", "starting_structure": "a calculated one from the Materials Project"}, "values": {"net_doping_per_cm3": [1e+18, 1e+19, 1e+20, 1e+21], "seebeck_coefficient_microvolt_per_K": {"300 K": [728, 530, 332, 140], "600 K": [785, 586, 388, 190], "900 K": [815, 617, 419, 220]}, "seebeck_coefficient_with_scattering_by_density_of_states_microvolt_per_K": {"300 K": [689, 491, 294, 107], "600 K": [759, 561, 363, 168], "900 K": [798, 600, 402, 205]}, "conductivity_over_relaxation_time_1e18_per_ohm_m_s": {"300 K": [0.02, 0.2, 1.9, 18], "600 K": [0.015, 0.15, 1.4, 13], "900 K": [0.011, 0.11, 1.1, 11]}, "fermi_level_below_the_valence_band_top_eV": {"300 K": [-0.16, -0.1, -0.04, 0.04], "600 K": [-0.38, -0.26, -0.14, 0.0], "900 K": [-0.61, -0.43, -0.25, -0.06]}, "conductivity_mass_in_electron_masses": {"300 K": [1.4, 1.4, 1.5, 1.6], "600 K": [1.9, 1.9, 1.9, 2.1], "900 K": [2.5, 2.5, 2.5, 2.7]}, "seebeck_mass_in_electron_masses": {"300 K": [6.2, 6.2, 6.1, 5.5], "600 K": [4.8, 4.8, 4.7, 4.4], "900 K": [4.0, 4.0, 4.0, 3.8]}, "highest_power_factor_over_relaxation_time_1e10_W_per_m_K2_s": {"300 K": 37, "600 K": 48, "900 K": 51}, "doping_at_that_power_factor_per_cm3": {"300 K": 7e+20, "600 K": 1e+21, "900 K": 1e+21}, "seebeck_coefficient_at_that_power_factor_microvolt_per_K": {"300 K": 174, "600 K": 190, "900 K": 220}, "gap_of_these_bands_eV": 2.85}, "ground_state": {"method": "r²SCAN", "program": "dft", "energy_above_hull_meV_per_atom": 0, "magnetic_order": "none"}, "notes_on_the_results": {"notes": ["The bands are r²SCAN's, corrected by a fit to HSE06's own levels at 34 k-points. Near the edges the fit misses a point that is left out of it by about 4 meV, on average.", "The bands have a gap of 2.85 eV, against a gap of 2.16 eV in r²SCAN with spin–orbit coupling.", "Within 0.3 eV of their top, the valence bands have maxima at M (3 valleys, shared by 2 bands), at a point near k = (0.5, 0.5, 0.37) (one valley, in one spin–orbit branch, 0.20 eV lower), at a point near k = (0.5, 0.5, 0.38) (6 valleys, shared by 3 bands of one spin, 0.21 eV lower), at R (one valley, 0.23 eV lower) and further off at other points. Here k is in the reciprocal axes of the conventional cell. Valleys with a barrier of under 15 meV between them count as one. Where the coupling parts the spins, a valley that is named for a point may lie beside it.", "The highest power factor is sought among the dopings of 10¹⁷ to 10²¹ per cm³ that give the coefficient the carriers' own sign, and leave the Fermi level within 0.5 eV of the gap. At 600 and 900 K it is still rising at one of those limits."]}, "run_times": {"this_property": ["r²SCAN+SOC single point with band energies, 7 runs (28 atoms, 32 k-points): from 16 s (bands at 4 k-points) to 1.8 min (bands at 45 k-points) on 16 vCPUs (Intel Xeon), summing to 5.4 min.", "Gaussian-process model of a hybrid's correction to the bands, 3 runs: 1 s each on 4 vCPUs (AMD EPYC), summing to 3 s.", "HSE06+SOC single point with band energies, 5 runs (28 atoms, 3×3×3 k-mesh, bands at 6 k-points, light settings): 2.6 to 3.1 min each on 32 vCPUs (Intel Xeon), summing to 14 min.", "BoltzTraP2, band interpolation and Boltzmann transport (28 atoms, 36 bands, 139 irreducible k-points): 4 s on 4 vCPUs (AMD EPYC).", "BoltzTraP2, band interpolation and search for valleys (28 atoms, 36 bands, 139 irreducible k-points): 2 s on 4 vCPUs (AMD EPYC).", "Together these used 8.9 vCPU-hours."]}}